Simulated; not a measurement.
{"series": "direct exchange between the top two layers, as the top layers change (dopant: As; crystal: Si; face: (001)-2×1; cover: none)", "what_changes": "the top layers", "about": "These values are gathered from the members' own records, and the series may have further members that aren't given here. A pair of members is compared in the methods that have both. The methods disagree on it if two put it in opposite orders, each by more than any stated margin, and it's otherwise too close to tell if one is within that margin. Signs are counted likewise. A percentage is null where the mean size is within the margin. Agreement between methods doesn't show that they're right.", "quantities": [{"quantity": "the barrier from the lowest earlier minimum on the surface to the saddle, in eV", "methods_and_checks": ["Plane-wave PAW DFT on slabs in the DFT code, with no zero-point terms. A learned potential proposed the structures, r²SCAN+rVV10 converged them, and any other method is a single point on those. This sort of step hasn't been checked against measurements. Where 17 of our saddles' energies from the gas were set against experiments, mostly for small molecules on silicon and metals, r²SCAN+rVV10 was off by 0.38 eV on average (70% of their mean size), and too low in 16. On the same structures the error was 0.30 eV (55%) in rev-vdW-DF2, 0.28 eV (51%) in RPBE. RPBE has no dispersion term, so can put a state that dispersion binds, as it does a large adsorbed molecule, far too high. The methods' agreement is therefore also counted without it."], "members": [{"member": "the crystal's own", "note": "Its own record lists a doubt. In one of its states a bare dimer is flat, and the methods disagree on what that costs. The program warned of one of its states in HSE06-D3(BJ).", "r²SCAN+rVV10": 1.07, "HSE06-D3(BJ)": 1.3, "rev-vdW-DF2": 1.07, "RPBE": 1.02}, {"member": "with its top layer of Ge", "note": "Its own record lists a doubt. The program warned of one of its states in HSE06-D3(BJ).", "r²SCAN+rVV10": 1.5, "HSE06-D3(BJ)": 1.69, "rev-vdW-DF2": 1.29, "RPBE": 1.25}], "agreement": {"margin": 0.03, "all methods but RPBE": {"on_each_member's_sign": {"agree": 2, "disagree": 0}, "on_each_pair's_order": {"agree": 1, "disagree": 0}}, "all methods": {"on_each_member's_sign": {"agree": 2, "disagree": 0}, "on_each_pair's_order": {"agree": 1, "disagree": 0}}, "HSE06-D3(BJ) against r²SCAN+rVV10": {"on_each_member's_sign": {"agree": 2, "disagree": 0}, "on_each_pair's_order": {"agree": 1, "disagree": 0}, "mean_difference": 0.21, "mean_absolute_difference_as_percent_of_the_mean_size": 16.3, "mean_absolute_difference_in_changes_between_members_as_percent_of_their_mean_size": 9.3}, "rev-vdW-DF2 against r²SCAN+rVV10": {"on_each_member's_sign": {"agree": 2, "disagree": 0}, "on_each_pair's_order": {"agree": 1, "disagree": 0}, "mean_difference": -0.105, "mean_absolute_difference_as_percent_of_the_mean_size": 8.2, "mean_absolute_difference_in_changes_between_members_as_percent_of_their_mean_size": 48.8}, "RPBE against r²SCAN+rVV10": {"on_each_member's_sign": {"agree": 2, "disagree": 0}, "on_each_pair's_order": {"agree": 1, "disagree": 0}, "mean_difference": -0.15, "mean_absolute_difference_as_percent_of_the_mean_size": 11.7, "mean_absolute_difference_in_changes_between_members_as_percent_of_their_mean_size": 46.5}}}, {"quantity": "the largest rise on the whole way from the reactants to the products, any desorption included, in eV", "methods_and_checks": ["Plane-wave PAW DFT on slabs in the DFT code, with no zero-point terms. A learned potential proposed the structures, r²SCAN+rVV10 converged them, and any other method is a single point on those. This sort of step hasn't been checked against measurements. Where 17 of our saddles' energies from the gas were set against experiments, mostly for small molecules on silicon and metals, r²SCAN+rVV10 was off by 0.38 eV on average (70% of their mean size), and too low in 16. On the same structures the error was 0.30 eV (55%) in rev-vdW-DF2, 0.28 eV (51%) in RPBE. RPBE has no dispersion term, so can put a state that dispersion binds, as it does a large adsorbed molecule, far too high. The methods' agreement is therefore also counted without it."], "members": [{"member": "the crystal's own", "note": "Its own record lists a doubt. In one of its states a bare dimer is flat, and the methods disagree on what that costs. The program warned of one of its states in HSE06-D3(BJ).", "r²SCAN+rVV10": 1.07, "HSE06-D3(BJ)": 1.3, "rev-vdW-DF2": 1.07, "RPBE": 1.02}, {"member": "with its top layer of Ge", "note": "Its own record lists a doubt. The program warned of one of its states in HSE06-D3(BJ).", "r²SCAN+rVV10": 1.5, "HSE06-D3(BJ)": 1.69, "rev-vdW-DF2": 1.29, "RPBE": 1.25}], "agreement": {"margin": 0.03, "all methods but RPBE": {"on_each_member's_sign": {"agree": 2, "disagree": 0}, "on_each_pair's_order": {"agree": 1, "disagree": 0}}, "all methods": {"on_each_member's_sign": {"agree": 2, "disagree": 0}, "on_each_pair's_order": {"agree": 1, "disagree": 0}}, "HSE06-D3(BJ) against r²SCAN+rVV10": {"on_each_member's_sign": {"agree": 2, "disagree": 0}, "on_each_pair's_order": {"agree": 1, "disagree": 0}, "mean_difference": 0.21, "mean_absolute_difference_as_percent_of_the_mean_size": 16.3, "mean_absolute_difference_in_changes_between_members_as_percent_of_their_mean_size": 9.3}, "rev-vdW-DF2 against r²SCAN+rVV10": {"on_each_member's_sign": {"agree": 2, "disagree": 0}, "on_each_pair's_order": {"agree": 1, "disagree": 0}, "mean_difference": -0.105, "mean_absolute_difference_as_percent_of_the_mean_size": 8.2, "mean_absolute_difference_in_changes_between_members_as_percent_of_their_mean_size": 48.8}, "RPBE against r²SCAN+rVV10": {"on_each_member's_sign": {"agree": 2, "disagree": 0}, "on_each_pair's_order": {"agree": 1, "disagree": 0}, "mean_difference": -0.15, "mean_absolute_difference_as_percent_of_the_mean_size": 11.7, "mean_absolute_difference_in_changes_between_members_as_percent_of_their_mean_size": 46.5}}}, {"quantity": "the reaction energy, in eV", "methods_and_checks": ["Plane-wave PAW DFT on slabs in the DFT code, with no zero-point terms. A learned potential proposed the structures, r²SCAN+rVV10 converged them, and any other method is a single point on those. This sort of step hasn't been checked against measurements. Where 17 of our saddles' energies from the gas were set against experiments, mostly for small molecules on silicon and metals, r²SCAN+rVV10 was off by 0.38 eV on average (70% of their mean size), and too low in 16. On the same structures the error was 0.30 eV (55%) in rev-vdW-DF2, 0.28 eV (51%) in RPBE. RPBE has no dispersion term, so can put a state that dispersion binds, as it does a large adsorbed molecule, far too high. The methods' agreement is therefore also counted without it."], "members": [{"member": "the crystal's own", "note": "Its own record lists a doubt. In one of its states a bare dimer is flat, and the methods disagree on what that costs. The program warned of one of its states in HSE06-D3(BJ).", "r²SCAN+rVV10": -1.0, "HSE06-D3(BJ)": -0.95, "rev-vdW-DF2": -0.83, "RPBE": -0.87}, {"member": "with its top layer of Ge", "note": "Its own record lists a doubt.", "r²SCAN+rVV10": -0.53, "HSE06-D3(BJ)": -0.49, "rev-vdW-DF2": -0.39, "RPBE": -0.41}], "agreement": {"margin": 0.03, "all methods but RPBE": {"on_each_member's_sign": {"agree": 2, "disagree": 0}, "on_each_pair's_order": {"agree": 1, "disagree": 0}}, "all methods": {"on_each_member's_sign": {"agree": 2, "disagree": 0}, "on_each_pair's_order": {"agree": 1, "disagree": 0}}, "HSE06-D3(BJ) against r²SCAN+rVV10": {"on_each_member's_sign": {"agree": 2, "disagree": 0}, "on_each_pair's_order": {"agree": 1, "disagree": 0}, "mean_difference": 0.045, "mean_absolute_difference_as_percent_of_the_mean_size": 5.9, "mean_absolute_difference_in_changes_between_members_as_percent_of_their_mean_size": 2.1}, "rev-vdW-DF2 against r²SCAN+rVV10": {"on_each_member's_sign": {"agree": 2, "disagree": 0}, "on_each_pair's_order": {"agree": 1, "disagree": 0}, "mean_difference": 0.155, "mean_absolute_difference_as_percent_of_the_mean_size": 20.3, "mean_absolute_difference_in_changes_between_members_as_percent_of_their_mean_size": 6.4}, "RPBE against r²SCAN+rVV10": {"on_each_member's_sign": {"agree": 2, "disagree": 0}, "on_each_pair's_order": {"agree": 1, "disagree": 0}, "mean_difference": 0.125, "mean_absolute_difference_as_percent_of_the_mean_size": 16.3, "mean_absolute_difference_in_changes_between_members_as_percent_of_their_mean_size": 2.1}}}]}